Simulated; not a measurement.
{"formula": "AgFe2S3", "space_group": "P2_1/c", "property": "band gap and magnetic moments under pressure", "method": {"name": "r²SCAN, from cells of slightly less and more volume with the shape and atoms relaxed, at 0 K", "program": "dft", "known_error": "In our tests of r²SCAN on nine mostly stiff crystals without moments, the gap's dE/d ln V was on average 1.0 eV from the measured one and its dE/dP 7 meV per GPa, though a soft crystal's error per GPa can be many times that, and those tests say nothing of a magnet's slopes."}, "notes": ["The remaining notes are on the crystal's structure and ground state.", "r²SCAN's large moments can open a gap in a chalcogenide or pnictide of Fe, Co or Ni that is really a metal, as FeSe is, though a real gap may also be over twice as wide.", "r²SCAN can choose the wrong magnetic order, or give one to a crystal that really has none."], "caution": "Some of these results are doubtful; see the notes after them.", "structure": {"cell": {"a": 6.657, "b": 6.54, "c": 13.226, "beta": 120.6}, "sites": [["Ag", "4e", 0.1616, 0.114, 0.3299], ["Fe", "4e", 0.1771, 0.6233, 0.5045], ["Fe", "4e", 0.5037, 0.6286, 0.3326], ["S", "4e", 0.1543, 0.2275, 0.0047], ["S", "4e", 0.206, 0.7336, 0.3521], ["S", "4e", 0.4963, 0.7213, 0.6768]], "relaxed_in": "r²SCAN", "starting_structure": "a measured one from the Crystallography Open Database"}, "values": {"gap_slope_with_pressure_meV_per_GPa": -15.6, "gap_slope_with_log_volume_eV": 0.77, "least_direct_gap_slope_with_log_volume_eV": 0.77, "log_moment_slope_with_log_volume": 0.35, "hydrostatic_bulk_modulus_GPa": 49.3}, "ground_state": {"method": "r²SCAN", "program": "dft", "energy_above_hull_meV_per_atom": 0, "band_gap_eV": 0.95, "magnetic_order": "antiferromagnetic"}, "notes_on_the_results": {"notes": ["With 2% less and more volume (steps of 0.02 in ln V), and the shape and atoms relaxed, in the same magnetic order, the pressure changes by +1.00 and −0.98 GPa, which is a bulk modulus of 49.3 GPa. Each 1% of volume changes a by 0.17%, b by 0.58% and c by 0.22%, and the angles too.", "The r²SCAN gap changes by −17 meV when squeezed and by +14 meV when stretched, so dE/d ln V is 0.77 eV and dE/dP is −15.6 meV per GPa.", "The gap stays direct, so the least direct gap has nearly the same slope.", "The integral of the spin density's size, which is 1.23 μB per atom, changes by −0.69% when squeezed and by +0.70% when stretched, so d ln m/d ln V is 0.35.", "A slope of under 1 eV in the volume is within the method's error, so even its sign is unsure."]}, "run_times": {"this_property": ["r²SCAN relaxation in a fixed cell, 7 runs (24 atoms, 72 k-points, spin-polarised): from 86 s (3 steps) to 2.6 min (5 steps) on 16 vCPUs (AMD EPYC), summing to 14 min.", "r²SCAN single point with band energies, 3 runs (24 atoms, 72 k-points, spin-polarised): from 46 s (bands at 34 k-points) to 68 s (bands at 40 k-points) on 16 vCPUs (AMD EPYC), summing to 2.8 min.", "Together these used 4.4 vCPU-hours."]}}